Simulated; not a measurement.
{"formula": "Mn5B3", "space_group": "I4/mcm", "property": "a calculation that gave no result", "of": {"calculation": "magnetocrystalline anisotropy", "settings": {"functional": "r2SCAN", "self-consistent": false}}, "method": {"name": "magnetocrystalline anisotropy, for the crystal as relaxed in r²SCAN", "program": "dft"}, "notes": ["The remaining notes are on the crystal's structure and ground state.", "r²SCAN can give a metal moments that are too large, or that the real one lacks, and can choose the wrong order."], "structure": {"cell": {"a": 5.372, "c": 10.103}, "sites": [["Mn", "4c", 0, 0, 0], ["Mn", "16l", 0.1716, 0.6716, 0.1445], ["B", "4a", 0, 0, 0.25], ["B", "8h", 0.3813, 0.8813, 0]], "relaxed_in": "r²SCAN", "starting_structure": "a calculated one, made by putting other elements into a structure from the Materials Project or the Crystallography Open Database and relaxing it with the learned potential PET-OMat"}, "ground_state": {"method": "r²SCAN", "program": "dft", "energy_above_hull_meV_per_atom": 42, "magnetic_order": "ferromagnetic"}, "notes_on_the_results": {"notes": ["The anisotropy is not settled, since the spins' response to spin–orbit coupling comes out unstable. An unstable response may be the method's fault, or the calculated collinear order may be no minimum."]}, "run_times": {"this_calculation": ["r²SCAN single point with force-theorem magnetic anisotropy, stopped by an error, 3 runs (16 atoms, 245 k-points, spin-polarised): 25 to 55 s each on 16 vCPUs (AMD EPYC), summing to 1.9 min."]}}